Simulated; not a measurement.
{"formula": "Cs4US5", "space_group": "I4", "property": "electric field gradients and quadrupole couplings", "method": {"name": "r²SCAN+rVV10", "program": "dft", "known_error": "In our tests on 74 crystals, 83 quadrupole couplings of various elements lay typically 10% from the measured ones, and within 25% four times in five, though small ones can be far off."}, "notes": ["The gradients are for atoms at rest. Vzz is the tensor's principal value of largest size. A coupling is the size of eQVzz/h, for the isotope's tabulated quadrupole moment Q (Stone, IAEA, INDC(NDS)-0833, 2021). A site's number counts its element's sites in the structure's order. The gradients are calculated with harder PAW data than usual, which can change the gradients at elements other than U by about a tenth.", "Spin–orbit coupling is left out, which can move the gradients at and beside U. In our tests it moved some heavy elements' by next to nothing, and Bi's in Bi₂Se₃ by over half.", "The remaining notes are on the crystal's structure and ground state.", "The gap in r²SCAN+rVV10 is typically 20 to 30% too narrow, by our tests.", "With spin–orbit coupling a gap in r²SCAN+rVV10 is usually too narrow, so it needn't be nearer the real one than the gap without."], "caution": "Some of these results are doubtful; see the notes after them.", "structure": {"cell": {"a": 10.316, "c": 6.714}, "sites": [["Cs", "8c", 0.0794, 0.3113, 0], ["U", "2a", 0, 0, 0.4692], ["S", "2a", 0, 0, 0.0973], ["S", "8c", 0.087, 0.2263, 0.5024]], "relaxed_in": "r²SCAN+rVV10", "starting_structure": "a calculated one from the Open Quantum Materials Database"}, "values": {"sites": {"Cs": {"Vzz_1e21_V_per_m2": -6.35, "asymmetry": 0.89, "isotope": "133Cs", "quadrupole_coupling_size_MHz": 0.527, "highest_NQR_line_MHz": 0.103}, "U": {"Vzz_1e21_V_per_m2": 61.6, "asymmetry": 0.0, "Vzz_axis": "along c (towards a neighbouring S)"}, "S1": {"Vzz_1e21_V_per_m2": -0.79, "asymmetry": 0.0, "isotope": "33S", "quadrupole_coupling_size_MHz": 1.32, "highest_NQR_line_MHz": 0.662}, "S2": {"Vzz_1e21_V_per_m2": 2.56, "asymmetry": 0.84, "isotope": "33S", "quadrupole_coupling_size_MHz": 4.3, "highest_NQR_line_MHz": 2.39}}}, "ground_state": {"method": "r²SCAN+rVV10", "program": "dft", "energy_above_hull_meV_per_atom": 53, "magnetic_order": "none"}, "notes_on_the_results": {"notes": ["Where the asymmetry is near 1, Vzz's sign and axis say little.", "The remaining notes are on the crystal's structure and ground state.", "Another structure of this formula, one built by analogy with a form of K₄UO₅, in space group P-1, lies 53 meV per atom below the crystal."]}, "run_times": {"this_property": ["r²SCAN+rVV10 single point with electric field gradients (10 atoms, 108 k-points, 800 eV cutoff): 77 s on 16 vCPUs (AMD EPYC)."]}}